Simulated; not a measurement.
{"formula": "Ca3Au3Zn2", "space_group": "Cmcm", "property": "Mössbauer parameters", "of": {"nucleus": "197Au"}, "method": {"name": "r²SCAN", "program": "dft", "known_error": "Those of linear gold(I) were 11 to 38% too small, and those of square-planar gold(III) up to 1.9 mm/s off, most of all where the measured one is near zero."}, "notes": ["Spin–orbit coupling is left out, which can move the gradients at and beside Au. In our tests it moved some heavy elements' by next to nothing, and Bi's in Bi₂Se₃ by over half.", "The line was fitted to shifts from −1.47 to +2.45 mm/s, so one outside that range may be further off."], "caution": "Some of these results are doubtful; see the notes after them.", "values": {"sites": {"Au1": {"isomer_shift_mm_per_s": null, "quadrupole_splitting_mm_per_s": -2.24, "Vzz_1e21_V_per_m2": -20.8, "asymmetry": 0.27, "Vzz_axis": "along c"}, "Au2": {"isomer_shift_mm_per_s": null, "quadrupole_splitting_mm_per_s": 1.39, "Vzz_1e21_V_per_m2": 12.7, "asymmetry": 0.42, "Vzz_axis": "at 85° to its shortest bond (to Zn)"}}}, "structure": {"cell": {"a": 4.417, "b": 10.871, "c": 14.955}, "sites": [["Ca", "4c", 0, 0.1306, 0.25], ["Ca", "8f", 0, 0.4167, 0.1061], ["Au", "4c", 0, 0.8369, 0.25], ["Au", "8f", 0, 0.1172, 0.0431], ["Zn", "8f", 0, 0.2841, 0.5967]], "relaxed_in": "r²SCAN", "starting_structure": "a calculated one from the Alexandria database"}, "ground_state": {"method": "r²SCAN", "program": "dft", "energy_above_hull_meV_per_atom": 18, "magnetic_order": "none"}, "notes_on_the_results": {"notes": ["The parameters are for atoms at rest. Velocities are for the γ ray of 77.3 keV. The splitting has the sign of eQVzz, for the ground level's tabulated quadrupole moment Q of +547 mb (Stone, IAEA, INDC(NDS)-0833, 2021). A site's number counts its element's sites in the structure's order.", "At Au1 the isomer shift comes out as +6.14 mm/s.", "At Au2 the isomer shift comes out as +5.41 mm/s.", "At Au2, a coarser mesh of k-points changes the quadrupole splitting by 0.10 mm/s.", "By Löwdin's projections in the DFT code, Au1's d orbitals hold 9.72 electrons, and dxy + dx²−y² − (dxz + dyz)/2 − dz² is +0.01, with z along the axis of Vzz; Au2's d orbitals hold 9.73 electrons, and dxy + dx²−y² − (dxz + dyz)/2 − dz² is 0.00, with z along the axis of Vzz. These counts move charge from anions to cations, so they compare only between sites with like neighbours, and to about 0.03 electron. A positive imbalance makes Vzz more positive, but uneven p orbitals, which aren't counted, often outweigh it.", "The isomer shift is against a source in Pt, from the density at the nucleus by a straight line that is fitted to the measured shifts of 12 sites. It misses those by nearly a fifth of their range, so the shift isn't given as a value."]}, "run_times": {"this_property": ["r²SCAN single point with electric field gradients (16 atoms, 576 k-points): 5.8 min on 4 vCPUs (Intel Xeon).", "r²SCAN single point with electric field gradients on a coarser k-mesh as a check (16 atoms, 288 k-points): 48 s on 4 vCPUs (Intel Xeon).", "r²SCAN single point (16 atoms, 288 k-points): 37 s on 16 vCPUs (Intel Xeon).", "Together these used 36 vCPU-minutes."]}}